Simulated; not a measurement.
{"film": "amorphous In–Ga–Zn oxide (In:Ga:Zn = 5:1:3)", "defect": "one H in an oxygen vacancy", "method": "Plane-wave PAW DFT in VASP 6.6.1, with the potentials In_d, Ga_d_GW, Zn, O and H, at 450 eV, in a periodic amorphous cell of about 72 metal atoms, made self-consistent at the one k-point (¼, ¼, ¼). Each run begins with a rough one in PBEsol, which in a charged cell gives a BRMIX warning, as it starts from neutral atoms. Every run is a single point at a structure that r²SCAN relaxed in our DFT code, in a cell that a learned potential had quenched. A defect's structure is a minimum from a search about one site. It needn't be the lowest there, nor its charge the stable one. The cell has one defect for about 100 O, and a uniform background cancels any charge. Its O are matched to the perfect film's by the least movement, which also names any vacant site, and a distance from the defect is from the nearest of that site and its H. r²SCAN and LAK are meta-GGAs, and HSE06 is a screened hybrid. A shift is a core electron's binding energy, as XPS sees it, less its element's mean in the perfect cell. An initial-state shift has no hole, and is that of the depth of r²SCAN's 1s level, for the metals too. A shift with the hole comes from the cost in total energy of taking an electron from one atom's O 1s, In 3d, Ga 2p or Zn 2p shell and out of the cell, while the valence electrons relax, without spin, and the atoms and the other core electrons are held. That cost less the 1s level's depth is set against its mean over eight O, or two atoms of that metal, drawn at random from the perfect cell, and the difference is added to the initial-state shift. A defect's cell is aligned with the perfect one on the levels of the half of the atoms that lie furthest from the defect. The atoms described are any hydroxyl's O, the nearest metal to any H on metal and, where electrons are trapped, the nearby metal or pair of metals whose spheres gain most s electrons in r²SCAN. Beside an H, those must also match the metals that hold the electrons in our DFT code. If that leaves no O or no metal, the most changed one is added, which is that within 4 Å whose 1s level the defect moves most, up or down. In, Ga and Zn count as bonded to O within 2.65, 2.35 and 2.5 Å, and to H within 2.45, 2.2 and 2.25, and H to O within 1.3. Sites with no such form, which can be most of them, give no value. Two sites that lead to one form count once, and a quantity is over those that have it in all its methods.", "film's_making": "The film is modelled by 6 cubic, periodic and stoichiometric cells of 168 atoms, with no surface and no hydrogen of their own. A learned potential cooled each from a melt, at 10 K/ps from 1,900 to 700 K, at no pressure. 2 more of this film's cells were dropped for beginning to crystallise. r²SCAN relaxed the cells to zero pressure, though a cube keeps a shear stress of about 1 GPa, and aged them: it put a vacancy (neutral, and +2) or a proton at each O, or a hydride beside each metal atom, relaxed, undid that and relaxed again, and kept any form that was over 0.04 eV lower with no O–O or metal–metal bond. A wider search can still find lower ones. A sputtered or ALD film isn't made so, and its structure may differ.", "known_errors": "An initial-state shift can have the wrong sign beside a defect: in our first 450 or so defects, r²SCAN's hole added 0.4 to 1.0 eV at a hydroxyl, and took 0.3 to 1.0 eV from a metal with trapped electrons, 0.2 ± 0.1 from a hydride's metal and 0.1 ± 0.2 from an O beside a vacancy. Beside a charged defect that was alone, with no free carriers, the shifts would be roughly 0.2 eV higher for each positive charge and lower for each negative one, which can be 100% of them, and that isn't added. The few drawn atoms leave the zero of the shifts with a hole unsure by about 0.04 eV, or 8% of a shift of 0.5 eV. In five defects' cells, a cutoff of 600 eV or four k-points moved r²SCAN's shifts by at most 0.01 eV, or 2% of their mean size. Between gases, such shifts were within about 5% of those of PySCF with all electrons, though each metal had only two or three gases. No larger cell was tried, and no second code has repeated a film.", "lab_check": "Against hydroxyls' measured O 1s shifts in eight crystalline hydroxides and oxyhydroxides, r²SCAN's were 14% (0.16 eV) off on average, mostly too small, which passes our bar of 25%. LAK's and HSE06's were 12% off. In amorphous InGaZnO₄, ZnGa₂O₄ and ZnAl₂O₄, seven separations of O 1s from a metal's line, less the same in that metal's own oxide, were 92% (0.23 eV) off in r²SCAN, which misses that bar, though the sources themselves scatter by 0.1 to 0.3 eV. The shifts of metal–metal bonds in GaSe and InSe had the right sign and were 33% too small, but are too few for a test. No shift at a vacancy or a hydride was checked.", "summary_of": "XPS shifts", "density_g/cm³": 6.31, "cells": 6, "the Ga 2p shift of a metal with a share of the trapped electrons at charge −1 (with two electrons trapped on metals), with the hole, in eV": {"values": 4, "how_many_of_those_are_of_a_form_that": {"is shallow in r²SCAN, and may ionise in a larger cell": 3, "lies over another that a wider search found at its site": 2, "is of a sort that in HSE06 is almost never as stable as charge +1, except in Ga-rich films with no In": 4}, "mean": {"r²SCAN": -0.39, "LAK": -0.41, "HSE06": -0.41}, "standard_deviation": {"r²SCAN": 0.28, "LAK": 0.32, "HSE06": 0.3}, "least": {"r²SCAN": -0.74, "LAK": -0.82, "HSE06": -0.78}, "most": {"r²SCAN": -0.16, "LAK": -0.15, "HSE06": -0.14}}, "the Ga 2p shift of the nearest metal to an H on metal at charge +1, with the hole, in eV": {"values": 5, "mean": {"r²SCAN": 0.4, "LAK": 0.41, "HSE06": 0.43}, "standard_deviation": {"r²SCAN": 0.23, "LAK": 0.24, "HSE06": 0.26}, "least": {"r²SCAN": 0.19, "LAK": 0.21, "HSE06": 0.21}, "most": {"r²SCAN": 0.69, "LAK": 0.72, "HSE06": 0.76}}, "the In 3d shift of a metal with a share of the trapped electrons at charge −1 (with two electrons trapped on metals), with the hole, in eV": {"values": 30, "how_many_of_those_are_of_a_form_that": {"is shallow in r²SCAN, and may ionise in a larger cell": 25, "lies over another that a wider search found at its site": 23, "is of a sort that in HSE06 is almost never as stable as charge +1, except in Ga-rich films with no In": 30}, "mean": {"r²SCAN": -0.35, "LAK": -0.36, "HSE06": -0.39}, "standard_deviation": {"r²SCAN": 0.18, "LAK": 0.2, "HSE06": 0.2}, "least": {"r²SCAN": -0.66, "LAK": -0.7, "HSE06": -0.72}, "most": {"r²SCAN": 0.02, "LAK": 0.03, "HSE06": 0.01}, "mean_by_the_atom's_neighbours,_or_for_a_hydroxyl's_H_by_its_O's": {"4 O (20 values)": {"r²SCAN": -0.31, "LAK": -0.33, "HSE06": -0.35}, "5 O (6 values)": {"r²SCAN": -0.44, "LAK": -0.45, "HSE06": -0.5}}}, "the In 3d shift of the nearest metal to an H on metal at charge +1, with the hole, in eV": {"values": 7, "how_many_of_those_are_of_a_form_that": {"relaxes to another structure in HSE06": 2, "leaves a lasting rearrangement of the film": 1}, "mean": {"r²SCAN": 0.24, "LAK": 0.26, "HSE06": 0.26}, "standard_deviation": {"r²SCAN": 0.27, "LAK": 0.28, "HSE06": 0.3}, "least": {"r²SCAN": -0.05, "LAK": -0.04, "HSE06": -0.08}, "most": {"r²SCAN": 0.8, "LAK": 0.82, "HSE06": 0.86}, "mean_by_the_atom's_neighbours,_or_for_a_hydroxyl's_H_by_its_O's": {"4 O and 1 H (3 values)": {"r²SCAN": 0.35, "LAK": 0.34, "HSE06": 0.38}, "5 O and 1 H (4 values)": {"r²SCAN": 0.16, "LAK": 0.19, "HSE06": 0.16}}}, "the In 3d shift of the nearest metal to an H on metal at charge −1 (with two electrons trapped on metals), with the hole, in eV": {"values": 5, "how_many_of_those_are_of_a_form_that": {"is shallow in r²SCAN, and may ionise in a larger cell": 4, "is of a sort that in HSE06 is almost never as stable as charge +1, except in Ga-rich films with no In": 5, "lies over another that a wider search found at its site": 2}, "mean": {"r²SCAN": -0.16, "LAK": -0.18, "HSE06": -0.18}, "standard_deviation": {"r²SCAN": 0.22, "LAK": 0.23, "HSE06": 0.25}, "least": {"r²SCAN": -0.44, "LAK": -0.45, "HSE06": -0.48}, "most": {"r²SCAN": 0.06, "LAK": 0.1, "HSE06": 0.07}}, "the O 1s shift of the most changed O within 4 Å at charge +1, with the hole, in eV": {"values": 18, "how_many_of_those_are_of_a_form_that": {"relaxes to another structure in HSE06": 2, "leaves a lasting rearrangement of the film": 2}, "mean": {"r²SCAN": 0.08, "LAK": 0.08, "HSE06": 0.08}, "standard_deviation": {"r²SCAN": 0.37, "LAK": 0.38, "HSE06": 0.38}, "least": {"r²SCAN": -0.7, "LAK": -0.73, "HSE06": -0.75}, "most": {"r²SCAN": 0.58, "LAK": 0.57, "HSE06": 0.6}, "mean_by_the_atom's_neighbours,_or_for_a_hydroxyl's_H_by_its_O's": {"In2GaZn (3 values)": {"r²SCAN": 0.36, "LAK": 0.37, "HSE06": 0.37}, "In3Zn (4 values)": {"r²SCAN": 0.04, "LAK": 0.03, "HSE06": 0.06}}}, "the O 1s shift of the most changed O within 4 Å at charge −1 (with two electrons trapped on metals), with the hole, in eV": {"values": 18, "how_many_of_those_are_of_a_form_that": {"is shallow in r²SCAN, and may ionise in a larger cell": 15, "lies over another that a wider search found at its site": 13, "is of a sort that in HSE06 is almost never as stable as charge +1, except in Ga-rich films with no In": 18}, "mean": {"r²SCAN": -0.52, "LAK": -0.55, "HSE06": -0.56}, "standard_deviation": {"r²SCAN": 0.41, "LAK": 0.43, "HSE06": 0.42}, "least": {"r²SCAN": -1.43, "LAK": -1.54, "HSE06": -1.54}, "most": {"r²SCAN": 0.23, "LAK": 0.25, "HSE06": 0.24}, "mean_by_the_atom's_neighbours,_or_for_a_hydroxyl's_H_by_its_O's": {"In2Zn2 (4 values)": {"r²SCAN": -0.29, "LAK": -0.31, "HSE06": -0.32}, "InGaZn (3 values)": {"r²SCAN": -0.53, "LAK": -0.56, "HSE06": -0.58}}}, "the Zn 2p shift of the nearest metal to an H on metal at charge +1, with the hole, in eV": {"values": 6, "how_many_of_those_are_of_a_form_that": {"leaves a lasting rearrangement of the film": 1}, "mean": {"r²SCAN": 0.55, "LAK": 0.55, "HSE06": 0.56}, "standard_deviation": {"r²SCAN": 0.19, "LAK": 0.22, "HSE06": 0.21}, "least": {"r²SCAN": 0.38, "LAK": 0.36, "HSE06": 0.35}, "most": {"r²SCAN": 0.83, "LAK": 0.88, "HSE06": 0.83}}, "the Zn 2p shift of the nearest metal to an H on metal at charge −1 (with two electrons trapped on metals), with the hole, in eV": {"values": 10, "how_many_of_those_are_of_a_form_that": {"is shallow in r²SCAN, and may ionise in a larger cell": 8, "lies over another that a wider search found at its site": 8, "is of a sort that in HSE06 is almost never as stable as charge +1, except in Ga-rich films with no In": 10}, "mean": {"r²SCAN": -0.12, "LAK": -0.17, "HSE06": -0.15}, "standard_deviation": {"r²SCAN": 0.4, "LAK": 0.4, "HSE06": 0.43}, "least": {"r²SCAN": -0.58, "LAK": -0.66, "HSE06": -0.65}, "most": {"r²SCAN": 0.69, "LAK": 0.66, "HSE06": 0.72}, "mean_by_the_atom's_neighbours,_or_for_a_hydroxyl's_H_by_its_O's": {"3 O and 1 H (7 values)": {"r²SCAN": -0.02, "LAK": -0.07, "HSE06": -0.04}, "4 O and 1 H (3 values)": {"r²SCAN": -0.37, "LAK": -0.39, "HSE06": -0.41}}}, "the change from the perfect film in the mean initial-state shift of the O within 4 Å of the defect at charge +1, in eV": {"values": 18, "how_many_of_those_are_of_a_form_that": {"relaxes to another structure in HSE06": 2, "leaves a lasting rearrangement of the film": 2}, "mean": {"r²SCAN": 0.07}, "standard_deviation": {"r²SCAN": 0.08}, "least": {"r²SCAN": -0.11}, "most": {"r²SCAN": 0.18}}, "the change from the perfect film in the mean initial-state shift of the O within 4 Å of the defect at charge −1 (with two electrons trapped on metals), in eV": {"values": 18, "how_many_of_those_are_of_a_form_that": {"is shallow in r²SCAN, and may ionise in a larger cell": 15, "lies over another that a wider search found at its site": 13, "is of a sort that in HSE06 is almost never as stable as charge +1, except in Ga-rich films with no In": 18}, "mean": {"r²SCAN": -0.1}, "standard_deviation": {"r²SCAN": 0.08}, "least": {"r²SCAN": -0.27}, "most": {"r²SCAN": 0.07}}, "the change from the perfect film in the number of the cell's O with an initial-state shift of over +0.8 eV at charge +1": {"values": 18, "how_many_of_those_are_of_a_form_that": {"relaxes to another structure in HSE06": 2, "leaves a lasting rearrangement of the film": 2}, "mean": {"r²SCAN": 0.22}, "standard_deviation": {"r²SCAN": 0.73}, "least": {"r²SCAN": -1.0}, "most": {"r²SCAN": 2.0}}, "the change from the perfect film in the number of the cell's O with an initial-state shift of over +0.8 eV at charge −1 (with two electrons trapped on metals)": {"values": 18, "how_many_of_those_are_of_a_form_that": {"is shallow in r²SCAN, and may ionise in a larger cell": 15, "lies over another that a wider search found at its site": 13, "is of a sort that in HSE06 is almost never as stable as charge +1, except in Ga-rich films with no In": 18}, "mean": {"r²SCAN": 0.11}, "standard_deviation": {"r²SCAN": 0.47}, "least": {"r²SCAN": -1.0}, "most": {"r²SCAN": 1.0}}}